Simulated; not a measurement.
{"formula": "Ag3GaAl", "space_group": "Cmcm", "property": "plasma frequency and Fermi velocity", "method": {"name": "r²SCAN", "program": "The DFT code and BoltzTraP2 26.3.1", "known_error": "In our tests on 28 metals, its plasma frequencies missed the measured ones by 13% in the median and were mostly too high, most of all in the magnets Fe and FeSn, at 1.7 and 2.6 times the measured."}, "notes": ["BoltzTraP2 interpolated the bands from 1384 irreducible k-points. The sums over the Fermi surface are at 300 K, without spin–orbit coupling. The plasma frequency is Drude's, unscreened. All electrons are taken to have one mean free path λ, which isn't calculated. Correlations that make electrons heavier are left out."], "values": {"plasma_frequency_eV": 6.26, "rms_fermi_velocity_1e5_m_per_s": 10.2, "resistivity_times_mean_free_path_1e-16_ohm_m2": 13.8, "lowest_plasma_frequency_eV": 5.31, "highest_plasma_frequency_eV": 6.83, "resistivity_times_mean_free_path_along_best_axis_1e-16_ohm_m2": 12.2, "resistivity_times_mean_free_path_along_worst_axis_1e-16_ohm_m2": 18.2}, "structure": {"cell": {"a": 4.347, "b": 13.542, "c": 5.721}, "sites": [["Ag", "4c", 0, 0.2072, 0.25], ["Ag", "8f", 0, 0.3914, -0.0005], ["Ga", "4c", 0, 0.0119, 0.25], ["Al", "4c", 0, 0.8166, 0.25]], "relaxed_in": "r²SCAN", "starting_structure": "a calculated one from the Alexandria database"}, "ground_state": {"method": "r²SCAN", "program": "dft", "energy_above_hull_meV_per_atom": 81, "magnetic_order": "none"}, "notes_on_the_results": {"notes": ["The plasma frequency is 6.83 eV along a, 6.53 along c and 5.31 along b, with a root mean square of 6.26. On their own k-mesh, these sums have 0.24 states per eV and atom at the Fermi level.", "The resistivity times λ is 12.2 × 10⁻¹⁶ Ω m² along c, 12.5 along a and 18.2 along b, with a harmonic mean of 13.8."]}, "run_times": {"this_property": ["r²SCAN single point with band energies, 8 runs (10 atoms, 270 k-points): from 9 s (bands at 88 k-points) to 24 s (bands at 320 k-points) on 16 vCPUs (AMD EPYC), summing to 2.1 min.", "BoltzTraP2, band interpolation and Boltzmann transport, 4 runs (10 atoms): from 10 s (6 bands, 516 irreducible k-points) to 25 s (7 bands, 1,384 irreducible k-points) on 4 vCPUs (AMD EPYC), summing to 71 s.", "Together these used 38 vCPU-minutes."]}}